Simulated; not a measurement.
{"formula": "BiInO3", "space_group": "R-3", "property": "effective masses", "method": {"name": "r²SCAN without spin–orbit coupling or phonons, as the bare bands' conductivity masses, averaged over each edge's carriers at 300 K", "program": "The DFT code and BoltzTraP2 26.3.1"}, "notes": ["A carrier's mass is the harmonic mean over directions.", "The distance to the next band is the least at one k-point, among the states within 0.1 eV of the edge.", "Spin–orbit coupling on its heavy atoms can change the masses markedly.", "Coordinates of k are in the reciprocal axes of the conventional cell.", "The remaining notes are on the crystal's structure and ground state.", "The gap of an oxide of Zn, Cd, In or tetravalent Sn in r²SCAN is often half the real one.", "With spin–orbit coupling a gap in r²SCAN is usually too narrow, so it needn't be nearer the real one than the gap without."], "caution": "Some of these results are doubtful; see the notes after them.", "values": {"electron_mass_mₑ": 0.52, "electron_masses_by_direction_mₑ": {"in the ab plane": 0.55, "along c": 0.47}, "electron_density_of_states_mass_mₑ": 0.51, "effective_density_of_conduction_states_at_300_K_per_cm3": 9.2e+18, "conduction_bottom_at": "zone-boundary point k = (0, 0, 1.5)", "distance_to_the_next_conduction_band_eV": 3.03, "hole_mass_mₑ": 4.1, "hole_masses_by_direction_mₑ": {"in the ab plane": 4.3, "along c": 3.8}, "hole_density_of_states_mass_mₑ": 6.9, "effective_density_of_valence_states_at_300_K_per_cm3": 4.5e+20, "valence_top_at": "zone-boundary point k = (0, 0, 1.5)", "distance_to_the_next_valence_band_eV": 0.0}, "structure": {"cell": {"a": 5.832, "c": 14.595}, "sites": [["Bi", "6c", 0, 0, 0.1367], ["In", "6c", 0, 0, 0.3568], ["O", "18f", 0.0425, 0.2968, 0.2491]], "relaxed_in": "r²SCAN", "starting_structure": "a calculated one from the Open Quantum Materials Database"}, "ground_state": {"method": "r²SCAN", "program": "dft", "energy_above_hull_meV_per_atom": 81, "magnetic_order": "none"}, "notes_on_the_results": {"notes": ["The remaining notes are on the crystal's structure and ground state.", "Another structure of this formula, one from the Materials Project in space group Pna2_1, lies 52 meV per atom below the crystal."], "on_the_method": {"known_error": "We have no test on bands as narrow as its holes', whose masses depend strongly on the functional, and whose real carriers often hop as small polarons."}}, "run_times": {"this_property": ["r²SCAN single point with band energies, 3 runs (10 atoms, 4×4×4 k-mesh): from 7 s (bands at 1 k-point) to 11 s (bands at 58 k-points) on 4 vCPUs (AMD EPYC), summing to 27 s.", "r²SCAN single point with band energies, 4 runs (10 atoms, 4×4×4 k-mesh): from 7 s (bands at 273 k-points) to 11 s (bands at 320 k-points) on 16 vCPUs (AMD EPYC), summing to 36 s.", "BoltzTraP2, band interpolation and Boltzmann transport (10 atoms, 3 bands, 628 irreducible k-points): 27 s on 4 vCPUs (Intel Xeon).", "Together these used 13 vCPU-minutes."]}}